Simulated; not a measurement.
{"formula": "In5GaSn2", "space_group": "Pbam", "property": "electric field gradients and quadrupole couplings", "method": {"name": "r²SCAN", "program": "dft", "known_error": "In our tests on 74 crystals, 83 quadrupole couplings of various elements lay typically 10% from the measured ones, and within 25% four times in five, though small ones can be far off."}, "notes": ["The gradients are for atoms at rest. Vzz is the tensor's principal value of largest size. A coupling is the size of eQVzz/h, for the isotope's tabulated quadrupole moment Q (Stone, IAEA, INDC(NDS)-0833, 2021). A site's number counts its element's sites in the structure's order.", "Spin–orbit coupling is left out, which can move the gradients at and beside In and Sn. In our tests it moved some heavy elements' by next to nothing, and Bi's in Bi₂Se₃ by over half.", "The remaining notes are on the crystal's structure and ground state.", "r²SCAN puts grey tin, the reference for Sn, about 0.1 eV per atom too far below white tin, the metal (against the real difference in Mehl et al., arXiv:2010.07168). So a metal's formation energy can be about 0.1 eV too high for each Sn atom, as our fit to measured intermetallics also finds, with a wide scatter. That changes its energy above the hull only where elemental Sn is a competing phase."], "caution": "Some of these results are doubtful; see the notes after them.", "values": {"sites": {"In1": {"Vzz_1e21_V_per_m2": null}, "In2": {"Vzz_1e21_V_per_m2": null}, "In3": {"Vzz_1e21_V_per_m2": 2.68, "asymmetry": 0.67, "isotope": "115In", "quadrupole_coupling_size_MHz": 50.0, "highest_NQR_line_MHz": 8.02}, "Ga": {"Vzz_1e21_V_per_m2": -2.19, "asymmetry": 0.57, "Vzz_axis": "at 46° to its shortest bond (to Sn)", "isotope": "69Ga", "quadrupole_coupling_size_MHz": 9.04, "highest_NQR_line_MHz": 4.76}, "Sn": {"Vzz_1e21_V_per_m2": -3.03, "asymmetry": 0.08}}}, "structure": {"cell": {"a": 8.479, "b": 14.364, "c": 3.361}, "sites": [["In", "2a", 0, 0, 0], ["In", "4g", -0.0047, 0.2324, 0], ["In", "4h", 0.2205, 0.3798, 0.5], ["Ga", "2c", 0, 0.5, 0], ["Sn", "4h", 0.2255, 0.6162, 0.5]], "relaxed_in": "r²SCAN", "starting_structure": "a calculated one from the Alexandria database"}, "ground_state": {"method": "r²SCAN", "program": "dft", "energy_above_hull_meV_per_atom": 82, "magnetic_order": "none"}, "notes_on_the_results": {"notes": ["In 10²¹ V/m², Vzz comes out as −1.29 (asymmetry 0.21) at In1 and +0.75 (asymmetry 0.50) at In2. That isn't given as a value, since it changes much with the k-points.", "At Ga, a coarser mesh of k-points changes the gradient by 12%.", "By Löwdin's projections, Ga's p orbital along the axis of Vzz holds 0.64 electrons, and the two across it 0.60 each on average. These counts move charge from anions to cations, so they compare only between sites with like neighbours, and to about 0.03 electron. In our tests an imbalance of under 0.2 electron followed the gradient poorly.", "At In3 and Sn, a coarser mesh of k-points may change the gradient by up to a quarter, or by 0.04 × 10²¹ V/m² where it is small."]}, "run_times": {"this_property": ["r²SCAN single point with electric field gradients, 2 runs (16 atoms): 12 s (240 k-points) and 22 s (504 k-points) on 16 vCPUs (AMD EPYC).", "r²SCAN single point (16 atoms, 216 k-points): 27 s on 16 vCPUs (AMD EPYC).", "Together these used 16 vCPU-minutes."]}}